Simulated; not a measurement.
{"formula": "CuMoO4", "space_group": "P2/c", "property": "magnetic ordering temperature, exchange couplings and magnons", "method": {"name": "r²SCAN+U (U = 3 eV on Cu and 2.7 eV on Mo) fit to collinear orders' energies, with a classical Monte Carlo", "program": "The DFT code and UppASD 6.0.2", "known_error": "Our tests had too few crystals with such spins to give its error."}, "notes": ["These values belong to the calculated collinear order, which may well not be the real one, and another order would have others.", "The couplings are from the energies of collinear orders, with the relaxed crystal held. 21 runs were made, in cells of up to 24 atoms. The k-meshes have 36 to 72 points.", "Without a U, this fit gave KCuF₃ five times its measured temperature, so with spins on Cu its temperatures may be far too high.", "The Curie–Weiss temperature is much rougher than an ordering temperature, and can have the wrong sign where couplings compete.", "A coupling's neighbours are the number of such pairs that an atom of its first site has, on average.", "With the same couplings, quantum spins S would have mean-field and Curie–Weiss temperatures (S + 1)/S times as large as these classical ones.", "With a U the couplings and magnons may still be too strong. Classical spins order too low, which can hide that in the temperature.", "The remaining notes are on the crystal's structure and ground state.", "In our tests on ten oxides and oxychlorides of divalent Cu, the gap in r²SCAN with a U missed measured ones by 0.4 eV on average, and was from 1.0 too narrow to 0.4 too wide.", "r²SCAN+U can choose the wrong magnetic order, or give one to a crystal that really has none."], "caution": "Some of these results are doubtful; see the notes after them.", "structure": {"cell": {"a": 4.651, "b": 5.832, "c": 4.818, "beta": 92.09}, "sites": [["Cu", "2e", 0, 0.1748, 0.25], ["Mo", "2f", 0.5, 0.6829, 0.25], ["O", "4g", 0.2408, 0.1335, 0.5783], ["O", "4g", 0.2836, 0.3947, 0.0566]], "relaxed_in": "r²SCAN+U (U = 3 eV on Cu and 2.7 eV on Mo)", "starting_structure": "a calculated one from the Open Quantum Materials Database"}, "values": {"neel_temperature_K": null, "mean_field_temperature_K": null, "curie_weiss_temperature_K": -3.1, "model_keeps_the_order": null, "magnon_bandwidth_meV": null, "mean_spins_with_what_they_induce_μB": {"Cu": 1.0}, "chief_couplings": [{"pair": "Cu–Cu", "distance_Å": 3.16, "neighbours": 2, "spins": "parallel", "J_meV": 1.14}, {"pair": "Cu–Cu", "distance_Å": 4.49, "neighbours": 2, "spins": "parallel", "J_meV": 0.05}, {"pair": "Cu–Cu", "distance_Å": 4.65, "neighbours": 2, "spins": "opposed", "J_meV": 0.21}, {"pair": "Cu–Cu", "distance_Å": 4.82, "neighbours": 2, "spins": "parallel", "J_meV": -0.36}, {"pair": "Cu–Cu", "distance_Å": 5.55, "neighbours": 2, "spins": "opposed", "J_meV": -0.72}, {"pair": "Cu–Cu", "distance_Å": 5.83, "neighbours": 2, "spins": "parallel", "J_meV": 0.03}, {"pair": "Cu–Cu", "distance_Å": 6.4, "neighbours": 2, "spins": "opposed", "J_meV": -0.6}, {"pair": "Cu–Cu", "distance_Å": 6.57, "neighbours": 2, "spins": "opposed", "J_meV": -0.09}, {"pair": "Cu–Cu", "distance_Å": 7.46, "neighbours": 4, "spins": "opposed", "J_meV": -0.03}]}, "ground_state": {"method": "r²SCAN+U", "program": "dft", "energy_above_hull_meV_per_atom": 17, "magnetic_order": "antiferromagnetic"}, "notes_on_the_results": {"notes": ["They are fitted to E = −Σ J e·e over pairs of unit vectors, so a positive J favours parallel spins. There are 9 couplings, out to 7.5 Å, which take in those of longer bonds. The fit has no separate term for 3 bonds within that reach, the shortest at 5.69 Å, so their couplings are either missing or taken in by others. The fit misses the energies by 0.04 meV per spin, where those energies span 5.0 meV per spin. With only 7 of the couplings it misses by 0.11, so the others may be standing in for something else, and the results are rough.", "All of one atom's couplings add up to: Cu +4.25 meV. In such a sum each counts as positive where it favours this order. In the model, parallel spins lie 2.5 meV per spin above this order, with the structure held.", "Cooled in UppASD, the model ends in a spiral or canted state, 0.04 meV per spin below this order. That gain is 1.7% of the cooled state's energy. In that state the Cu–Cu pairs at 3.16 Å that are parallel in this order have a mean cosine of +0.77, and the Cu–Cu pairs at 4.82 Å that are parallel in this order have a mean cosine of +0.17. The gain is under twice what the fit misses its own energies by, so it doesn't show which state is really lower.", "In a classical Monte Carlo (UppASD) the cooled state orders at 10 K, against 17 K in mean field. Since that state isn't the collinear order that was calculated, neither of its temperatures is given as a value.", "The remaining notes are on the crystal's structure and ground state.", "The crystal lies 17 meV per atom above another structure of this formula, a measured one (COD 1535336) in space group P-1."]}, "run_times": {"this_property": ["r²SCAN+U single point, 13 runs (spin-polarised): from 15 s (12 atoms, 72 k-points) to 42 s (24 atoms, 36 k-points) on 4 vCPUs (AMD EPYC), summing to 6.6 min.", "r²SCAN+U single point, 8 runs (24 atoms, spin-polarised): from 10 s to 17 s (both of those: 45 k-points) on 16 vCPUs (AMD EPYC), summing to 1.8 min.", "UppASD, classical Heisenberg Monte Carlo temperature scan with the model's ground state (4 spins and 40 couplings per cell, supercells of some thousands of spins): 2.5 min on 16 vCPUs (AMD EPYC).", "Together these used 95 vCPU-minutes."]}}